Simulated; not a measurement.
{"formula": "V2Fe2Au", "space_group": "P4/mbm", "property": "magnetocrystalline anisotropy and orbital moments", "method": {"name": "r²SCAN with spin–orbit coupling, in the projected form, by second variation, summed by tetrahedra, without the spins' canting", "program": "dft", "known_error": "On 20 ferromagnetic metals in our tests, given their measured structures and orders, it had the measured easy direction for 16 and the anisotropy constant within a factor of two for 10, but another order can reverse its sign. r²SCAN has no unique form for spins that can tilt. On 60 random magnets with small cells, in the DFT code but with smearing, older PAW data and coarser k-meshes, the spin–orbit part in its multicollinear form, which we trust less, differed from the projected form's by a median of 21%, and had the other sign for 6."}, "notes": ["With so heavy an element, second variation can be a third off a self-consistent result.", "The anisotropy is for 0 K, and includes the dipolar energy. We haven't tested the orbital moments against measurements.", "The remaining notes are on the crystal's structure and ground state.", "r²SCAN puts the magnetic metals Cr, Fe and Co too low in energy beside many of their compounds, so one that has been made can seem unstable, most of all where that element is among its competing phases.", "r²SCAN can give a metal moments that are too large, or that the real one lacks, and can choose the wrong order.", "r²SCAN's large moments on V made several metals' volumes over 5% too large in our tests."], "structure": {"cell": {"a": 6.933, "c": 2.843}, "sites": [["V", "4g", 0.1652, 0.6652, 0], ["Fe", "4h", 0.3696, 0.8696, 0.5], ["Au", "2b", 0, 0, 0.5]], "relaxed_in": "r²SCAN", "starting_structure": "a calculated one from the Alexandria database"}, "values": {"anisotropy_constant_MJ_per_m3": -2.03, "anisotropy_energy_meV_per_magnetic_atom": -0.22, "easy_plane_at_right_angles_to": "c", "direction_is_clear_of_the_k_point_error": true, "spin_magnetisation_T": 0.15, "orbital_moments_μB": {"spins along c": {"V": -0.026, "Fe": 0.048, "Au": 0.01}, "spins along a": {"V": -0.025, "Fe": 0.047, "Au": 0.004}}}, "ground_state": {"method": "r²SCAN", "program": "dft", "energy_above_hull_meV_per_atom": 226, "magnetic_order": "ferrimagnetic"}, "notes_on_the_results": {"notes": ["In the calculated order, spins are opposed in all of the Fe–V pairs at 2.46 Å and in all at 2.51 Å. The real crystal's pattern can be another.", "Spin–orbit coupling is added to the collinear state by second variation. In r²SCAN the spin moments within atomic spheres are V −1.53, Fe 2.31 μB. The magnetic atoms are taken to be those of V and Fe.", "The spins lie in the plane at right angles to c. Along c they cost 0.216 meV per magnetic atom more, so K = −2.03 MJ/m³, to within about 0.19 from the k-points and how they are summed.", "In meV per magnetic atom, the energy along a less that along c is made of −0.267 from spin–orbit coupling in second variation with smearing, +0.042 from removing the smearing and +0.009 from the dipolar fields between the atoms (without a sample's shape). Half the change in each element's spin–orbit energy is V −0.019, Fe −0.015, Au −0.208. That splits what two elements cause together equally between them, and would add up to the first part if second order were exact.", "Orbital moments are means over a site's atoms, projected on orthogonalised (Löwdin) atomic orbitals, in second variation, and positive where parallel to the atom's spin.", "The anisotropy field 2|K|/M would be 34.2 T, but no field, magnetic hardness or energy product is given as a value where μ₀M is under 0.2 T.", "The dipolar part is summed over the spin density of the run without spin–orbit coupling. It leaves out each atom's field on itself, taking an atom to be all the points that lie nearest to it. With touching spheres as the atoms, it would be +0.008 meV per magnetic atom, in place of +0.009.", "In its projected form, r²SCAN sees the spin density only along the direction that is being tested, so a tilt of the spins away from that direction has no exchange field. Symmetry lets the spins cant when they lie along some of these directions. The projected form leaves out the energy of that canting, which can exceed the whole anisotropy, and reverse its sign.", "The finest k-mesh has 8,748 points. The directions' energies are summed on it by tetrahedra, which have no smearing but converge more slowly with the k-mesh. The density, the spin and orbital moments and the elements' shares have a Gaussian smearing of 0.1 eV. The PAW data and the cutoff, of 561 eV, are the defaults of the DFT code."]}, "run_times": {"this_property": ["r²SCAN single point (10 atoms, 324 k-points, spin-polarised): 30 s on 4 vCPUs (Intel Xeon).", "NumPy and SciPy, dipolar sum over the spin density: 5 s on 4 vCPUs (Intel Xeon).", "r²SCAN single point with force-theorem magnetic anisotropy, continued from the converged state, 2 runs (10 atoms, 324 k-points, spin-polarised): 5.2 min (2,592-point k-mesh for the non-self-consistent bands) and 12 min (8,748-point k-mesh for the non-self-consistent bands) on 4 vCPUs (Intel Xeon).", "Together these used 69 vCPU-minutes."]}}